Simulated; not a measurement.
{"formula": "CuMoO4", "space_group": "P-1", "property": "vacancy", "of": {"defect": "O vacancy", "site": ["O", "2i", 0.2807, 0.9543, 0.9084], "charge": 0}, "method": {"name": "r²SCAN supercell, relaxed in a fixed cell", "program": "dft", "known_error": "In 25 pure metals the vacancy's energy was 0.3 eV from the measured one on average and up to 1.1 eV off, and O's in twelve oxides 0.8 eV and up to 1.9; no alloy or metallic compound was checked, and of magnetic compounds only two oxides, whose O vacancies were 0.3 and 0.9 eV too high."}, "notes": ["Those differ slightly, which adds to the error of any difference between the runs, and can by itself fail a check.", "It is in an antiferromagnetic supercell of 96 atoms that repeats every 10.3 Å.", "In the compound the chemical potential of O is at most its element's, and wherever it is lower, the vacancy costs less by as much.", "Only the neutral defect was calculated, though in a crystal with a gap a charged one may cost less.", "An element's sites are numbered in the order in which the structure lists them.", "The remaining notes are on the crystal's structure and ground state.", "A non-collinear magnetic order, of which none was calculated, may be lower.", "r²SCAN can choose the wrong magnetic order, or give one to a crystal that really has none."], "caution": "The crystal's structure or ground state is in some doubt; see the notes after the results.", "values": {"formation_energy_with_its_atom_put_in_its_element_eV": 2.57, "the_same_with_no_atom_moved_eV": 4.17, "element_as": "O₂ molecules", "change_of_net_moment_muB": null}, "structure": {"cell": {"a": 4.743, "b": 4.859, "c": 5.881, "alpha": 88.54, "beta": 80.58, "gamma": 86.97}, "sites": [["Cu", "2i", 0.011, 0.2476, 0.3464], ["Mo", "2i", 0.464, 0.2565, 0.8247], ["O", "2i", 0.2337, 0.9028, 0.3796], ["O", "2i", 0.2482, 0.4317, 0.6466], ["O", "2i", 0.2807, 0.9543, 0.9084], ["O", "2i", 0.2885, 0.4261, 0.1225]], "relaxed_in": "r²SCAN", "starting_structure": "a measured one from the Crystallography Open Database"}, "ground_state": {"method": "r²SCAN", "program": "dft", "energy_above_hull_meV_per_atom": 0, "magnetic_order": "antiferromagnetic"}, "notes_on_the_results": {"notes": ["Of the sites that DFT relaxed, the cheapest is O3.", "Relaxing moves the nearest atom, Mo, by 0.39 Å outwards. The only distance that shortens by 0.4 Å or more, to under 3.6 Å, is O–O, from 4.07 to 3.45 Å. One further O atom moves by 0.6 Å.", "It has a net moment of 0.76 μB. This cell's electrons don't divide between the spins in whole numbers, as a lone defect's would, so its moment is unsure. The crystal's gap in r²SCAN is 1.24 eV, and the vacancy leaves 2.0 electrons in levels about 0.1 eV under the conduction band. Further filled levels lie up to about 0.1 eV above the valence band. In so small a cell, the vacancy's energy can lie 0.5 eV from a lone one's.", "A learned potential (PET-OMat) gave DFT its first guesses, and found no other low minimum by pushing the atoms around this vacancy. From the undistorted crystal, DFT reached the same energy. Also relaxed: O4, 0.31 eV higher (its largest move is O's 0.54 Å, its shortest new contact is Cu–O at 2.01 Å and its highest filled level lies about 1.2 eV above the valence band); O2, 0.44 eV higher (its largest move is O's 0.89 Å, its shortest new contact is Mo–O at 1.84 Å and its highest filled level lies about 1.0 eV above the valence band); O1, 0.69 eV higher (its largest move is Mo's 0.39 Å and its highest filled level lies about 1.1 eV above the valence band).", "The remaining notes are on the crystal's structure and ground state.", "Without a U, the gap in r²SCAN of a compound with moments on an open d shell can be several times too narrow."]}, "run_times": {"this_property": ["The learned potential PET-OMat, relaxations of a supercell with a vacancy (95 atoms, 4 defect positions): 3.3 min on 16 vCPUs (AMD EPYC).", "r²SCAN relaxation in a fixed cell, 9 runs (8 k-points, spin-polarised): from 1.9 min (95 atoms, 7 steps) to 6.1 min (95 atoms, 9 steps) on 16 vCPUs, summing to 26 min.", "r²SCAN single point, 16 runs (spin-polarised): from 7 s (24 atoms, 32 k-points) to 3.0 min (95 atoms, 18 k-points) on 16 vCPUs (AMD EPYC), summing to 22 min.", "r²SCAN relaxation in a fixed cell (95 atoms, 8 k-points, spin-polarised, 10 steps): 20 min on 16 vCPUs (AMD EPYC).", "Together these used 19 vCPU-hours.", "Its runs, timed or not, include those on the perfect crystal, but not any shared ones behind its element's energy."]}}